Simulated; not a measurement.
{"formula": "TbWB4", "space_group": "Pbam", "property": "phonon spectrum", "method": {"name": "harmonic phonons by finite displacements in r²SCAN", "program": "Our DFT code for the forces and phonopy 4.13 for the interpolation, with our own scripts for the force constants and sums", "known_error": "In our tests of r²SCAN on insulators without moments, the highest optical frequency at Γ, without any longitudinal shift, was typically 1.3% from the measured one (91 crystals) and the entropy at 298 K 1.2% (62), with nine in ten within about 6 and 4%, but one soft polar mode was 30% too low."}, "notes": ["The force constants are from frozen waves at 8 distinct wavevectors, on a superlattice that is at least 7 Å across.", "The LO–TO splitting is from Born charges and ε∞ found by perturbation theory in our DFT code with r²SCAN.", "On a superlattice under 10 Å across the displacements may be off by 5% or more, since it has few of the long waves on which they rest.", "The sums over the modes are given whether or not the crystal survives to each temperature, and leave out anharmonicity and thermal expansion.", "The sums also lack the part of the 4f electrons that are held in the core.", "An instability between the calculated wavevectors could be missed, as could a weak one to a uniform strain.", "The Debye temperature is that of a Debye spectrum with the same mean frequency, and can lie far from the usual one, which rests on the sound waves.", "The dispersion's lines are in the reciprocal axes of the conventional cell, and run from Γ up to the wave that doubles the primitive cell. A point with * is interpolated, which is least sure for the lowest branches, and can make a real mode imaginary. At ζ = 0 the longitudinal modes have their shift for that direction. On a superlattice under 10 Å across, a low mode with * can be off by half or more, as one was in our test of HfVGe.", "Wavevectors q are in the reciprocal axes of the conventional cell.", "Our tests of these vibrations against measurement had no crystal with a partly filled 4f shell in the core.", "The values leave out spin–orbit coupling.", "The remaining notes are on the crystal's structure and ground state.", "Tb is calculated as trivalent, with its 4f electrons held in the core, so their moment and levels are left out. Its PAW file is pslibrary's, regenerated with an added f projector that was set by agreement with VASP.", "In an intermetallic compound, boride, carbide or silicide of a transition metal, the gap in r²SCAN can be too wide as well as too narrow.", "The ground state's values with spin–orbit coupling are our DFT code's without it, plus the changes that VASP finds in r²SCAN, since our DFT code can't add it with our PAW files that hold 4f electrons in the core."], "values": {"has_imaginary_modes": false, "highest_frequency_cm-1": 877, "optical_frequencies_at_gamma_cm-1": [99, 103, 120, 120, 139, 141, 141, 148, 149, 150, 156, 159, 160, 178, 184, 185, 185, 186, 188, 253, 254, 367, 376, 383, 419, 420, 438, 442, 461, 464, 482, 483, 484, 520, 536, 539, 542, 544, 555, 562, 565, 572, 585, 589, 602, 606, 616, 619, 619, 620, 621, 621, 638, 646, 688, 700, 702, 764, 768, 777, 781, 804, 807, 831, 833, 838, 850, 863, 872], "frequencies_at_zone_boundary_cm-1": {"q = (0, 1/2, 0)": [63, 63, 63, 63, 93, 93, 133, 133, 137, 137, 148, 148, 152, 152, 166, 166, 184, 184, 186, 186, 188, 188, 253, 253, 374, 374, 408, 408, 421, 421, 453, 453, 461, 461, 484, 484, 535, 535, 538, 538, 561, 561, 566, 566, 582, 582, 587, 587, 611, 611, 619, 619, 621, 621, 634, 634, 652, 652, 713, 713, 760, 760, 780, 780, 809, 809, 829, 829, 845, 845, 868, 868], "q = (1/2, 0, 0)": [108, 108, 108, 108, 129, 129, 131, 131, 135, 135, 140, 140, 146, 146, 160, 160, 174, 174, 182, 182, 184, 184, 252, 252, 398, 398, 437, 437, 450, 450, 451, 451, 472, 472, 474, 474, 502, 502, 530, 530, 533, 533, 569, 569, 572, 572, 580, 580, 613, 613, 621, 621, 636, 636, 642, 642, 677, 677, 686, 686, 729, 729, 769, 769, 808, 808, 831, 831, 854, 854, 877, 877], "q = (1/2, 1/2, 0)": [109, 109, 112, 112, 121, 121, 122, 122, 142, 142, 144, 144, 154, 154, 158, 158, 171, 171, 182, 182, 183, 183, 252, 252, 407, 407, 436, 436, 437, 437, 450, 450, 468, 468, 475, 475, 516, 516, 530, 530, 546, 546, 547, 547, 573, 573, 579, 579, 614, 614, 620, 620, 645, 645, 646, 646, 664, 664, 692, 692, 732, 732, 764, 764, 810, 810, 831, 831, 854, 854, 877, 877], "q = (0, 0, 1/2)": [118, 121, 129, 131, 134, 138, 147, 149, 154, 154, 154, 156, 157, 162, 167, 169, 183, 184, 184, 188, 191, 202, 250, 250, 358, 368, 385, 432, 443, 471, 476, 483, 490, 496, 500, 506, 518, 541, 554, 560, 563, 576, 578, 588, 593, 599, 603, 607, 612, 613, 620, 626, 635, 638, 640, 645, 647, 684, 684, 696, 747, 758, 765, 768, 790, 805, 805, 822, 837, 843, 866, 871], "q = (0, 1/2, 1/2)": [121, 121, 126, 126, 136, 136, 151, 151, 153, 153, 154, 154, 163, 163, 166, 166, 181, 181, 187, 187, 197, 197, 250, 250, 370, 370, 403, 403, 446, 446, 478, 478, 496, 496, 501, 501, 536, 536, 562, 562, 576, 576, 578, 578, 593, 593, 602, 602, 612, 612, 631, 631, 636, 636, 646, 646, 646, 646, 703, 703, 749, 749, 766, 766, 797, 797, 816, 816, 840, 840, 868, 868], "q = (1/2, 0, 1/2)": [128, 128, 135, 135, 139, 139, 145, 145, 156, 156, 156, 156, 157, 157, 163, 163, 170, 170, 191, 191, 193, 193, 250, 250, 398, 398, 452, 452, 469, 469, 476, 476, 494, 494, 500, 500, 501, 501, 528, 528, 564, 564, 587, 587, 598, 598, 604, 604, 619, 619, 641, 641, 645, 645, 648, 648, 672, 672, 684, 684, 719, 719, 756, 756, 799, 799, 834, 834, 844, 844, 851, 851], "q = (1/2, 1/2, 1/2)": [131, 131, 131, 131, 140, 140, 147, 147, 152, 152, 157, 157, 157, 157, 163, 163, 174, 174, 191, 191, 193, 193, 250, 250, 410, 410, 440, 440, 456, 456, 476, 476, 496, 496, 499, 499, 508, 508, 542, 542, 552, 552, 587, 587, 600, 600, 602, 602, 631, 631, 640, 640, 645, 645, 645, 645, 661, 661, 685, 685, 725, 725, 753, 753, 800, 800, 834, 834, 844, 844, 850, 850]}, "dispersion_cm-1": {"(ζ, 0, 0)": {"ζ = 0": [0, 0, 0, 99, 103, 120, 120, 141, 141, 141, 149, 149, 150, 156, 159, 160, 184, 185, 185, 185, 187, 193, 253, 254, 368, 376, 383, 419, 420, 438, 442, 461, 464, 482, 483, 484, 520, 536, 539, 542, 544, 555, 562, 566, 571, 585, 589, 602, 606, 616, 619, 619, 620, 621, 621, 639, 646, 688, 700, 702, 764, 768, 777, 781, 804, 807, 831, 833, 838, 850, 863, 872], "ζ = 1/4*": [61, 62, 90, 112, 114, 121, 124, 135, 136, 141, 141, 144, 150, 155, 159, 163, 178, 179, 183, 184, 186, 190, 252, 254, 385, 385, 400, 425, 426, 458, 459, 462, 463, 478, 479, 480, 492, 526, 530, 534, 536, 558, 560, 569, 571, 579, 585, 588, 607, 615, 617, 620, 620, 621, 641, 651, 662, 686, 699, 699, 738, 739, 765, 784, 807, 811, 829, 834, 844, 855, 871, 873], "ζ = 1/2": [108, 108, 108, 108, 129, 129, 131, 131, 135, 135, 140, 140, 146, 146, 160, 160, 174, 174, 182, 182, 184, 184, 252, 252, 398, 398, 437, 437, 450, 450, 451, 451, 472, 472, 474, 474, 502, 502, 530, 530, 533, 533, 569, 569, 572, 572, 580, 580, 613, 613, 621, 621, 636, 636, 642, 642, 677, 677, 686, 686, 729, 729, 769, 769, 808, 808, 831, 831, 854, 854, 877, 877]}, "(0, ζ, 0)": {"ζ = 0": [0, 0, 0, 99, 103, 120, 120, 139, 141, 141, 149, 149, 150, 156, 159, 167, 178, 184, 185, 185, 187, 191, 253, 254, 367, 376, 383, 419, 420, 438, 445, 461, 464, 482, 483, 484, 520, 536, 539, 542, 545, 555, 562, 565, 571, 585, 589, 602, 606, 616, 619, 619, 620, 621, 621, 639, 646, 688, 700, 702, 764, 768, 777, 781, 804, 807, 831, 833, 838, 850, 863, 872], "ζ = 1/4*": [33, 33, 50, 87, 89, 125, 126, 128, 138, 140, 147, 150, 150, 155, 165, 166, 180, 185, 185, 187, 187, 190, 253, 254, 369, 379, 385, 420, 421, 432, 448, 460, 463, 464, 484, 484, 533, 536, 539, 539, 554, 558, 563, 565, 569, 586, 588, 596, 605, 619, 619, 621, 621, 623, 626, 635, 640, 678, 698, 715, 761, 764, 778, 781, 806, 808, 830, 831, 841, 848, 864, 871], "ζ = 1/2": [63, 63, 63, 63, 93, 93, 133, 133, 137, 137, 148, 148, 152, 152, 166, 166, 184, 184, 186, 186, 188, 188, 253, 253, 374, 374, 408, 408, 421, 421, 453, 453, 461, 461, 484, 484, 535, 535, 538, 538, 561, 561, 566, 566, 582, 582, 587, 587, 611, 611, 619, 619, 621, 621, 634, 634, 652, 652, 713, 713, 760, 760, 780, 780, 809, 809, 829, 829, 845, 845, 868, 868]}, "(0, 0, ζ)": {"ζ = 0": [0, 0, 0, 99, 103, 120, 120, 139, 141, 141, 149, 149, 150, 159, 160, 165, 178, 184, 185, 185, 185, 187, 253, 254, 367, 376, 383, 419, 420, 438, 442, 461, 464, 482, 483, 484, 520, 536, 539, 542, 544, 555, 565, 567, 571, 585, 589, 602, 606, 616, 619, 619, 620, 621, 621, 639, 646, 688, 700, 702, 764, 768, 777, 781, 804, 807, 831, 833, 838, 850, 863, 872], "ζ = 1/4*": [88, 88, 115, 125, 126, 133, 138, 141, 142, 148, 152, 154, 155, 159, 167, 173, 174, 179, 180, 183, 186, 186, 252, 252, 363, 372, 384, 435, 443, 449, 460, 471, 481, 481, 492, 492, 520, 542, 549, 556, 557, 557, 565, 580, 583, 596, 598, 601, 604, 615, 618, 627, 628, 633, 634, 637, 640, 686, 693, 698, 756, 767, 768, 773, 797, 806, 818, 827, 838, 848, 863, 869], "ζ = 1/2": [118, 121, 129, 131, 134, 138, 147, 149, 154, 154, 154, 156, 157, 162, 167, 169, 183, 184, 184, 188, 191, 202, 250, 250, 358, 368, 385, 432, 443, 471, 476, 483, 490, 496, 500, 506, 518, 541, 554, 560, 563, 576, 578, 588, 593, 599, 603, 607, 612, 613, 620, 626, 635, 638, 640, 645, 647, 684, 684, 696, 747, 758, 765, 768, 790, 805, 805, 822, 837, 843, 866, 871]}}, "density_of_states": {"bin_width_cm-1": 50, "percent_of_modes": [0, 1, 13, 16, 0, 3, 0, 3, 4, 10, 6, 10, 12, 5, 3, 4, 7, 3]}, "mean_frequency_cm-1": 464, "mean_frequency_by_element_cm-1": {"Tb": 145, "W": 184, "B": 613}, "debye_temperature_of_the_mean_frequency_K": 890, "widest_gap_cm-1": 104, "branch_groups": [{"branches": 22, "range_cm-1": [0, 202], "kinetic_energy_percent": {"Tb": 54, "W": 44}}, {"branches": 2, "range_cm-1": [250, 254], "kinetic_energy_percent": {"W": 98}}, {"branches": 48, "range_cm-1": [358, 877], "kinetic_energy_percent": {"B": 99}}], "zero_point_energy_meV_per_atom": 86.2, "vibrational_free_energy_meV_per_atom": {"50 K": 86, "100 K": 85, "200 K": 78, "298 K": 66, "600 K": -4, "1000 K": -149}, "vibrational_entropy_J_per_K_mol_atoms": {"50 K": 0.7, "100 K": 3.4, "200 K": 9.4, "298 K": 15.0, "600 K": 28.7, "1000 K": 40.5}, "isochoric_heat_capacity_J_per_K_mol_atoms": {"50 K": 2.1, "100 K": 5.9, "200 K": 11.9, "298 K": 16.4, "600 K": 22.0, "1000 K": 23.8}, "isochoric_specific_heat_at_298_K_J_per_g_K": 0.255, "mean_on_site_force_constant_N_per_m": {"Tb": 212, "W": 422, "B": 252}, "rms_displacement_along_one_axis_at_298_K_Å": {"Tb": 0.051, "W": 0.041, "B": 0.06}, "rms_displacement_along_one_axis_at_0_K_Å": {"Tb": 0.028, "W": 0.024, "B": 0.052}, "rms_displacement_by_axis_at_298_K_Å": {"Tb": {"a": 0.051, "b": 0.051, "c": 0.05}, "W": {"a": 0.042, "b": 0.041, "c": 0.042}, "B": {"a": 0.058, "b": 0.058, "c": 0.063}}}, "structure": {"cell": {"a": 6.034, "b": 11.665, "c": 3.627}, "sites": [["Tb", "4g", 0.127, 0.1495, 0], ["W", "4g", 0.1296, 0.4161, 0], ["B", "4h", 0.0242, 0.6928, 0.5], ["B", "4h", 0.1135, 0.5471, 0.5], ["B", "4h", 0.1344, 0.968, 0.5], ["B", "4h", 0.2144, 0.814, 0.5]], "relaxed_in": "r²SCAN", "starting_structure": "a calculated one from the Materials Project"}, "ground_state": {"method": "r²SCAN", "program": "our DFT code", "energy_above_hull_meV_per_atom": 0, "magnetic_order_without_4f_moments": "none"}, "notes_on_the_results": {"notes": ["The optical frequencies at Γ are without the shift of the longitudinal modes, which takes none above the highest.", "The zone's boundary is listed only where a wave doubles the cell. The softest mode there has 46% of its kinetic energy on W and 45% on Tb, and moves the atoms mostly along a."]}, "run_times": {"this_property": ["Our DFT code, r²SCAN single point, 105 runs: from 12 s (24 atoms, 192 k-points) to 79 s (48 atoms, 96 k-points) on 16 vCPUs, summing to 73 min.", "Our DFT code, r²SCAN DFPT permittivity and Born charges with their ground state (24 atoms, 162 k-points, 400-point k-mesh for the field's response in a reduced basis): 5.7 min on 16 vCPUs (AMD EPYC).", "Our DFT code, r²SCAN DFPT permittivity and Born charges with their ground state (24 atoms, 616 k-points, 9,504-point k-mesh for the field's response in a reduced basis): 28 min on 32 vCPUs (Intel Xeon).", "phonopy, phonon spectrum and thermal properties from given force constants (24 atoms): 5 s on 4 vCPUs (AMD EPYC).", "phonopy, phonon density of states from given force constants (24 atoms): 3 s on 4 vCPUs (AMD EPYC).", "phonopy, phonon dispersion from given force constants (24 atoms): 2 s on 4 vCPUs (AMD EPYC).", "Together these used 36 vCPU-hours."]}}